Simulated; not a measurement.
{"formula": "TaSe2", "space_group": "P-6m2", "property": "band gap", "method": {"name": "HSE06, without phonons or spin–orbit coupling", "program": "dft", "known_error": "In our tests HSE06 left no gap in two magnets that are measured to have one of about 1 eV or more."}, "notes": ["The calculation keeps the crystal's symmetry, so it could miss a gap that needs orbitals or charges to order, or atoms to pair.", "Spin–orbit coupling, which is left out, can open a gap in a partly filled 4d or 5d shell.", "An atomic sphere holds only a third to three quarters of a 4d or 5d ion's spin.", "The remaining notes are on the crystal's structure and ground state.", "The magnetic orders were compared without spin–orbit coupling, which is strong on Ta, and can change which is lowest."], "caution": "Some of these results are doubtful; see the notes after them.", "structure": {"cell": {"a": 3.455, "c": 25.866}, "sites": [["Ta", "1a", 0, 0, 0], ["Ta", "1d", "1/3", "2/3", 0.5], ["Ta", "2g", 0, 0, 0.2491], ["Se", "2g", 0, 0, 0.4356], ["Se", "2h", "1/3", "2/3", 0.0644], ["Se", "2i", "2/3", "1/3", 0.1849], ["Se", "2i", "2/3", "1/3", 0.3136]], "relaxed_in": "r²SCAN+rVV10", "starting_structure": "a calculated one from the Materials Project"}, "values": {"band_gap_eV": 0.0, "sizes_of_the_largest_moments_within_atomic_spheres_μB": {"Ta": 0.45}}, "measured": ["Measured on Se2Ta (phase not stated): band gap 0 eV (a metal, no gap).", "Measured on TaSe2 (2H, P63/mmc): band gap 0 eV (a metal, no gap).", "Measured on TaSe2 (P63/mmc): band gap 0 eV (a metal, no gap)."], "ground_state": {"method": "r²SCAN+rVV10", "program": "dft", "energy_above_hull_meV_per_atom": 0, "band_gap_eV": 0.0, "band_gap_with_spin_orbit_eV": 0.0, "magnetic_order": "ferromagnetic", "kind_of_order_is_decided_in_this_method": false}, "notes_on_the_results": {"notes": ["It isn't counted as a half-metal in HSE06: the minority spin has a gap of 0.54 eV, but the Fermi level lies at or beyond its upper edge.", "HSE06's state is the lower of two that were found with the d or f orbitals filled differently, by 2 meV per atom.", "The remaining notes are on the crystal's structure and ground state.", "The magnetic order is undecided, since the lowest states are too close to rank with confidence. DFT often gives a metal weak moments that the real one lacks, so this one's may not be real.", "Spin–orbit coupling takes the ground state's density of states at the Fermi level from 0.45 to 0.61 per eV per atom. So large a change may come from a sharp peak, and is then unreliable.", "Spin–orbit coupling takes the ground state's largest spin moment from 0.41 to 0.27 μB."]}, "run_times": {"this_property": ["HSE06 single point with band energies (12 atoms, 128 k-points, bands at 6 k-points, spin-polarised): 7.8 min on 16 vCPUs (AMD EPYC 9R45).", "HSE06 single point with band energies (12 atoms, 128 k-points, bands at 6 k-points, spin-polarised): 6.0 min on 32 vCPUs (AMD EPYC).", "PBEsol+U single point, 4 runs (12 atoms, 25 k-points, spin-polarised): 6 to 26 s each on 4 vCPUs, summing to 53 s.", "PBEsol+U search for the lowest filling of the orbitals (12 atoms, 25 k-points, spin-polarised, light settings): 2.3 min on 4 vCPUs (Intel Xeon 6975P-C).", "Together these used 5.5 vCPU-hours."]}}